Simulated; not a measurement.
{"formula": "Ca2In3Bi3", "space_group": "Pmmm", "property": "relaxed structure and formation energy", "method": {"name": "r²SCAN+rVV10", "program": "dft"}, "notes": ["A learned potential took the relaxation's first steps, and DFT finished it. No distortion of lower symmetry was looked for, except any that an order of spins or orbitals brings, so the crystal may be unstable against one.", "The values with spin–orbit coupling rest on a further run, with no atom moved. All the others leave it out.", "The hull is built from a list of measured and predicted phases of these elements, in the same method. Most of those were relaxed by a learned potential and then loosely by DFT, which in a few left the potential's cell as it was.", "Without spin–orbit coupling, which lowers free atoms of Tl, Pb, Bi and Po, the cohesive energy is too high.", "The states at the Fermi level are averaged over about 0.1 eV.", "A label such as In1 counts that element's sites, in the structure's order.", "The formation energy is relative to fcc Ca, fcc In and rhombohedral Bi.", "Our list of phases has no other structure of this formula, so none was compared."], "values": {"formation_energy_eV_per_atom": -0.452, "energy_above_hull_meV_per_atom": 61, "cohesive_energy_eV_per_atom": 2.95, "band_gap_eV": 0.0, "states_at_fermi_level_per_eV_per_atom": 0.41, "unenhanced_sommerfeld_coefficient_mJ_per_K2_per_mol_of_atoms": 0.97, "density_g_per_cm3": 7.74, "volume_Å3_per_atom": 28.22, "magnetic_order": "none", "formation_energy_with_spin_orbit_eV_per_atom": -0.451, "band_gap_with_spin_orbit_eV": 0.0, "states_at_fermi_level_with_spin_orbit_per_eV_per_atom": 0.42, "dimensions_of_bonding": 3, "is_polar": false, "nearest_neighbours_Å": {"In–In": 3.25, "Ca–Bi": 3.32, "In–Bi": 3.4}, "neighbours": {"Ca": "6 Bi (2 at 3.32, 2 at 3.33 and 2 at 3.46 Å) and 6 In at 3.47 Å [cuboctahedron]", "In1": "4 In at 3.25 Å, 4 Ca at 3.47 Å and 4 Bi at 3.47 Å [cuboctahedron]", "In2": "2 In at 3.25 Å, 6 Bi (4 at 3.40 and 2 at 3.54 Å) and 4 Ca at 3.47 Å [cuboctahedron]", "Bi1": "4 Ca at 3.33 Å and 8 In (4 at 3.40 and 4 at 3.47 Å) [cuboctahedron]", "Bi2": "4 Ca at 3.32 Å, 4 Bi at 3.47 Å and 4 In at 3.54 Å [cuboctahedron]", "Bi3": "4 In at 3.40 Å, 4 Ca at 3.46 Å and 4 Bi at 3.47 Å [cuboctahedron]"}, "lowest_mixture_of_other_formulas": [{"formula": "Ca5In2Bi6", "space_group": "Pbam", "share_of_atoms": 0.65, "formation_energy_eV_per_atom": -0.781, "structure_is_by_analogy": true}, {"formula": "In", "share_of_atoms": 0.2}, {"formula": "InBi", "space_group": "F-43m", "share_of_atoms": 0.15, "formation_energy_eV_per_atom": -0.04, "structure_is_from": "the Materials Project"}], "energy_above_that_mixture_meV_per_atom": 61}, "structure": {"cell": {"a": 4.715, "b": 5.101, "c": 9.386}, "sites": [["Ca", "2q", 0, 0, 0.2505], ["In", "1e", 0, 0.5, 0], ["In", "2t", 0.5, 0.5, 0.2388], ["Bi", "1b", 0.5, 0, 0], ["Bi", "1d", 0.5, 0, 0.5], ["Bi", "1g", 0, 0.5, 0.5]], "relaxed_in": "r²SCAN+rVV10", "before_relaxation": {"source": "a calculated one from the Alexandria database", "space_group": "Pmmm", "cell": {"a": 4.822, "b": 4.997, "c": 9.72}, "sites": [["Ca", "2q", 0, 0, 0.2513], ["In", "1e", 0, 0.5, 0], ["In", "2t", 0.5, 0.5, 0.2395], ["Bi", "1b", 0.5, 0, 0], ["Bi", "1d", 0.5, 0, 0.5], ["Bi", "1g", 0, 0.5, 0.5]]}}, "notes_on_the_results": {"notes": ["The InBi in the mixture lies 13 meV per atom below a measured form, which is in space group P4/nmm (COD 9008957).", "The relaxed crystal is itself among the listed phases, one from Alexandria.", "No lower state came from starting with parallel or opposed spins."], "on_the_method": {"known_error": "On compounds with a large volume per atom in our tests, it missed measured formation enthalpies by 0.06 eV per atom and volumes by 1.7% on average. Its competing phases and elements may have used any of our builds. Put on one zero, their energies agreed within 0.13 meV per atom in nine of ten, but about one magnetic run in fifty ended in another state."}}, "run_times": {"relaxation_and_ground_state": ["The learned potential PET-MAD, first guess at the structure, which DFT may not use (8 atoms): 8 s on 4 vCPUs (Intel Xeon).", "r²SCAN+rVV10 single point, 8 runs (8 atoms): from 12 s (144 k-points, light settings) to 19 s (144 k-points, spin-polarised, light settings) on 4 vCPUs (AMD EPYC), summing to 2.2 min.", "r²SCAN+rVV10 single point, 2 runs (16 atoms, 72 k-points, spin-polarised, light settings): 12 to 13 s each on 16 vCPUs (AMD EPYC).", "r²SCAN+rVV10 relaxation, 2 runs (8 atoms): 9 s (392 k-points, 4 steps) and 13 s (180 k-points, 7 steps) on 16 vCPUs (AMD EPYC).", "r²SCAN+rVV10 single point with band energies (8 atoms, 216 k-points, bands at 195 k-points): 15 s on 16 vCPUs (AMD EPYC).", "r²SCAN+rVV10 single point with density of states (8 atoms, 72 k-points, 576-point k-mesh for the density of states): 9 s on 16 vCPUs (AMD EPYC).", "r²SCAN+rVV10+SOC single point with density of states (8 atoms, 72 k-points, 576-point k-mesh for the density of states): 32 s on 16 vCPUs (AMD EPYC).", "Together these used 37 vCPU-minutes."]}}